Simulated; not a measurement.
{"formula": "Sr2YAlS5", "space_group": "Cmc2_1", "property": "surface energy and band edges", "of": {"face": "(0 2 1)", "terminations": ["S, with Sr2S at 0.98 Å beneath it as cut", "S, with S at 0.21 Å and Sr at 1.03 Å beneath it as cut"]}, "method": {"name": "r²SCAN on a slab", "program": "dft"}, "notes": ["The cut breaks 15.0 Sr–S (2.98 to 3.47 Å) bonds per nm², for the two new faces together.", "The slab's two sides differ, so its energy and stress are their means, and any pair of numbers is in the order of the terminations.", "The slab is bare and stoichiometric. A learned potential (PET-OMat) chose its cut.", "The remaining notes are on the crystal's structure and ground state.", "The gap in r²SCAN is typically 20 to 30% too narrow, by our tests."], "caution": "Some of these results are doubtful; see the notes after them.", "structure": {"cell": {"a": 3.943, "b": 17.657, "c": 12.423}, "sites": [["Sr", "4a", 0, 0.1146, 0], ["Sr", "4a", 0, 0.1262, 0.3548], ["Y", "4a", 0, 0.2066, 0.6523], ["Al", "4a", 0, 0.4437, 0.253], ["S", "4a", 0, 0.0427, 0.6549], ["S", "4a", 0, 0.2935, 0.0056], ["S", "4a", 0, 0.3196, 0.3066], ["S", "4a", 0, 0.3547, 0.6745], ["S", "4a", 0, 0.4975, 0.9086]], "relaxed_in": "r²SCAN", "starting_structure": "a calculated one from the Alexandria database", "slab": {"atoms": 54, "thickness_A": 21.6, "surface_cell": {"a": 3.94, "b": 15.37, "gamma": 82.6}}}, "values": {"mean_surface_energy_J_per_m2": null, "ionisation_energy_eV": null, "electron_affinity_eV": null}, "ground_state": {"method": "r²SCAN", "program": "dft", "energy_above_hull_meV_per_atom": 20, "magnetic_order": "none"}, "notes_on_the_results": {"notes": ["As cut, the slab has an electric field inside, from a polar cut or from charge that passes between its sides, and it wasn't relaxed. Another termination of this face needn't have one. Such a field tilts a slab's levels, and makes its energy depend on its thickness. So its figures are unreliable, and none is given as a value."], "on_the_method": {"known_error": "None applies, since it gives no value."}}, "run_times": {"this_property": ["The learned potential PET-OMat, first guess at the structure, which DFT may not use (18 atoms): 8 s on 4 vCPUs (AMD EPYC).", "The learned potential PET-OMat, screening and relaxations of candidate slabs, 4 runs (at most 128 atoms): from 49 s (1 face) to 8.7 min (14 faces) on 16 vCPUs (AMD EPYC), summing to 13 min.", "r²SCAN relaxation in a fixed cell, 4 runs (cell with vacuum): from 26 s (54 atoms, 10 k-points, 6 steps) to 3.3 min (162 atoms, 2 k-points, 7 steps) on 16 vCPUs, summing to 5.2 min.", "r²SCAN single point, 16 runs: from 7 s (18 atoms, 52 k-points) to 2.6 min (162 atoms, 4 k-points, cell with vacuum) on 16 vCPUs, summing to 19 min.", "r²SCAN single point, 4 runs: from 27 s (18 atoms, 48 k-points) to 47 s (18 atoms, 36 k-points) on 4 vCPUs (Intel Xeon), summing to 2.5 min.", "r²SCAN single point with band energies, 2 runs (cell with vacuum): 2.1 min (54 atoms, 12 k-points, bands at 21 k-points) and 8.4 min (162 atoms, 4 k-points, bands at 12 k-points) on 16 vCPUs (Intel Xeon).", "r²SCAN single point with band energies, 2 runs (18 atoms, bands at 1 k-point): 26 s (20 k-points) and 30 s (24 k-points) on 4 vCPUs (Intel Xeon).", "HSE06 single point, 3 runs: from 21 s (18 atoms, 24 k-points) to 79 s (108 atoms, 1 k-point, cell with vacuum) on 16 vCPUs, summing to 2.3 min.", "Together these used 14 vCPU-hours.", "These runs were for 5 cuts of its faces together."]}}